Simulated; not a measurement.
{"formula": "LaAuS2", "space_group": "Pnnm", "property": "refractive index and optical absorption", "method": {"name": "r²SCAN+rVV10 by independent particles, moved to HSE06's gap, without excitons, local fields, phonons or spin–orbit coupling", "program": "dft", "known_error": "In our tests on 54 crystals with direct gaps over 1.2 eV, it missed the refractive index measured below the gap by 3% on average, while Abbe numbers were about a quarter too high, and absorption near the edge was often only half the measured."}, "notes": ["r²SCAN+rVV10 misplaces the f levels of La, so the transitions from or to them are unreliable.", "The onsets share the error of HSE06's gap. In our tests on 150 semiconductors to which it gave 1 to 4 eV, HSE06 missed the measured gap by 0.3 eV on average, and was up to about 1 eV too narrow in ionic ones.", "Coordinates of k are in the reciprocal axes of the conventional cell.", "The remaining notes are on the crystal's structure and ground state.", "The gap in r²SCAN+rVV10 is typically 20 to 30% too narrow, by our tests.", "With spin–orbit coupling a gap in r²SCAN+rVV10 is usually too narrow, so it needn't be nearer the real one than the gap without."], "caution": "Some of these results are doubtful; see the notes after them.", "structure": {"cell": {"a": 6.178, "b": 7.369, "c": 4.428}, "sites": [["La", "2a", 0, 0, 0], ["Au", "2c", 0, 0.5, 0], ["S", "4g", 0.2974, 0.3086, 0]], "relaxed_in": "r²SCAN+rVV10", "starting_structure": "a calculated one from the Alexandria database"}, "values": {"refractive_index_at_long_wavelengths": 2.62, "electronic_permittivity": 6.89, "refractive_index_at_589_nm": 2.89, "refractive_index_at_589_nm_by_polarisation": {"along a": 2.85, "along b": 3.07, "along c": 2.74}, "birefringence_at_long_wavelengths": 0.195, "birefringence_at_589_nm": 0.324, "abbe_number": null, "onset_of_direct_absorption_at_1_per_μm_eV": 2.36, "onset_above_band_gap_eV": 0.07, "onset_of_direct_absorption_at_10_per_μm_eV": 2.98, "direct_absorption_at_589_nm_per_μm": 0, "efficiency_of_an_ideal_solar_cell_0.5_μm_thick_by_direct_absorption_percent": 14.5}, "ground_state": {"method": "r²SCAN+rVV10", "program": "dft", "energy_above_hull_meV_per_atom": 59, "magnetic_order": "none"}, "notes_on_the_results": {"notes": ["Every transition is moved up by 0.51 eV, which makes the least direct gap 2.36 eV, as in HSE06. The band gap in HSE06 is 2.30 eV, and without phonons nothing is absorbed between the two.", "The transition across r²SCAN+rVV10's least direct gap, at the zone-boundary point k = (0, 0.5, 0.5), is allowed: its Kane energy 2|p|²/m is 2.45 eV, as a mean over polarisations (0.59 along a, 5.8 along b and 0.93 along c). Several states lie at each end, and the Kane energy is summed over those at one end.", "The polarisations' onsets lie close together: their spread, from where one reaches 1 per μm to where all do, is 0.07 eV.", "Up to 9 eV, the mean ε₂, smoothed, has peaks of 8.6 at 4.5 eV and 8.2 at 6.0 eV.", "The mean index rises by 0.2821 from 656 to 486 nm, for an Abbe number of 6.7, which doesn't count, since the crystal absorbs at or near those wavelengths.", "Sunlight (AM1.5G) offers 9.0 mA/cm² above the band gap of 2.30 eV, of which a film 500 nm thick on a mirror, with no reflection at its front, absorbs 7.9 by direct transitions. With only the radiative loss of a perfect absorber with that gap, a film's efficiency would be 14.5%.", "Spin–orbit coupling, which is left out, narrows the least direct gap by 0.30 eV, and may move the onsets by as much. The absorption at 589 nm could then be much stronger."]}, "run_times": {"this_property": ["HSE06 single point with band energies (8 atoms, 54 k-points, bands at 4 k-points): 19 s on 16 vCPUs (AMD EPYC).", "r²SCAN+rVV10 single point with independent-particle optics, 2 runs (8 atoms, 90 k-points): 20 s (1 k-point for the optics, 39 empty bands) and 4.1 min (62 empty bands) on 4 vCPUs (AMD EPYC).", "Together these used 23 vCPU-minutes."]}}